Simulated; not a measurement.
{"formula": "Hf3Au2Al4", "space_group": "C2/m", "property": "optical response and colour of a metal", "method": {"name": "r²SCAN", "program": "dft", "known_error": "In our tests on 21 metals, its reflectance near 633 nm missed the measured one by 4 percentage points in the median, but by 19 to 28 in copper, TiN and AuAl₂, and in an earlier test by 38 in VN."}, "notes": ["The spectrum is that of independent particles, without local fields or spin–orbit coupling. The free electrons' damping isn't calculated, but taken as 0.1 eV. The transitions between bands are smeared by 0.1 eV, and their lifetimes, which would smooth peaks and dips, are left out.", "A reflectance is a flat surface's at normal incidence, and the colour is that of its mirror reflection in daylight. They and ε are means over polarisations. The film is free-standing and has that mean ε, and the sunlight is AM1.5G. The sphere is far smaller than the wavelength, and a value for a range is a mean over photon energy.", "r²SCAN puts the filled d bands of Au too high, so any transitions from them begin too low, in a true metal by some tenths of an eV.", "The lowest plasmon is taken as the first energy at which ε₁ rises through zero with an ε₂ under 2, or under 5 if that zero is sharp. The strongest peak of energy loss can lie far higher. Over 8 eV ε₁ often grazes zero, so the plasmon can be many eV wide, and another zero could have counted. Its energy hasn't been tested against measurement."], "structure": {"cell": {"a": 9.888, "b": 4.431, "c": 8.32, "beta": 118.64}, "sites": [["Hf", "2a", 0, 0, 0], ["Hf", "4i", 0.3434, 0, 0.3229], ["Au", "4i", 0.3757, 0, 0.7127], ["Al", "4i", 0.0702, 0, 0.4012], ["Al", "4i", 0.2758, 0, 0.9414]], "relaxed_in": "r²SCAN", "starting_structure": "a calculated one from the Alexandria database"}, "values": {"unscreened_plasma_energy_of_free_electrons_eV": 3.6, "least_unscreened_plasma_energy_over_polarisations_eV": 2.8, "polarisation_of_plasmon_and_onset": "in the direction in which the crystal conducts best", "lowest_plasmon_eV": 15.6, "interband_onset_eV": null, "reflectance_percent": {"450 nm": 47, "550 nm": 49, "633 nm": 52, "650 nm": 52}, "permittivity_at_633_nm": {"ε1": 2.8, "ε2": 20}, "interband_ε2": {"0.5 eV": 40, "0.75 eV": 32, "1 eV": 30, "1.25 eV": 27, "1.5 eV": 25, "2 eV": 19, "3 eV": 14, "5 eV": 11}, "colour_CIELAB": {"L*": 76, "a*": 1, "b*": 3, "C*": 3}, "sunlight_absorbed_by_an_opaque_piece_percent": 46, "daylight_through_a_10_nm_film_percent": 25, "width_of_hyperbolic_range_eV": 0.0, "absorption_of_a_small_sphere_in_water_um2_per_um3": {"400 to 700 nm": 14, "700 to 1350 nm": 5.0}, "mean_interband_ε2_from_800_to_2500_nm": 30}, "ground_state": {"method": "r²SCAN", "program": "dft", "energy_above_hull_meV_per_atom": 55, "magnetic_order": "none"}, "notes_on_the_results": {"notes": ["The free electrons' plasma energy is 3.60 eV (4.7 at 47° from a, 3.1 along b and 2.8 at 19° from c). The plasmon is given for light polarised in the direction in which the crystal conducts best. That polarisation's ε₁ first rises through zero at 2.84 eV, but with an ε₂ of 13 that is too damped to count as a plasmon. The lowest zero that is sharp, or has little loss, is the plasmon at 15.60 eV.", "For light polarised in the direction in which the crystal conducts best, the ε₂ of the transitions between bands is already over 1 at 0.3 eV, the lowest energy that is looked at, so no onset is given. A clear window, in which it stays under 1 just above the plasmon, is looked for only where the plasmon lies under 5 eV.", "At 633 nm, by axis, ε is −2.4 + 19i at 48° from a, 4.8 + 19i at 19° from c and 6.0 + 21i along b. Depending on the polarisation, the reflectance runs from 50 to 56%, a contrast of 6 points.", "The absorption of a small sphere of it in water has no strong, clear peak between 0.5 and 5 eV, but rises to 47 μm² per μm³ by 5 eV. The sphere's plasmon needs ε₁ near −3.5 and a small ε₂.", "From 0.48 eV to 2.85 eV, ε₁ is negative for one polarisation and positive for another, and that is the widest of several such stretches. But to count as hyperbolic it has to be larger in size than ε₂ in both, and no such range is 0.05 eV wide. Within that stretch it comes nearest at 0.72 eV, where ε is −20 + 40i at 41° from a and 17 + 34i at 13° from c."]}, "run_times": {"this_property": ["r²SCAN single point with independent-particle optics (9 atoms, 400 k-points, 200-point k-mesh for the optics, 128 bands, k·p interpolation between the k-points): 1.9 min on 4 vCPUs (AMD EPYC)."]}}